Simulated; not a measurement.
{"formula": "HgTcF6", "space_group": "C2/m", "property": "refractive index and optical absorption", "method": {"name": "r²SCAN+rVV10 by independent particles, moved to HSE06's gap, without excitons, local fields, phonons or spin–orbit coupling", "program": "dft", "known_error": "We have no test on magnets, and in our tests on 54 other crystals with direct gaps over 1.2 eV, it missed the refractive index measured below the gap by 3% on average."}, "notes": ["In a magnet one shift for all transitions is crude, and those within an ion's own shell, which colour many such crystals, are missing. Local fields would lower the index and the absorption most for light polarised perpendicular to its layers. In our tests on four layered semiconductors, that index less the one within the layers was 0.2 to 0.6 too high, so a large birefringence may be half the real one, and a small one many times too small or of the wrong sign. If p, d or f levels of Hg form a band edge, spin–orbit coupling mixes them, which can brighten a weak or forbidden transition, though not one that parity forbids, and can shrink the spread between polarisations.", "Spin–orbit coupling, which is left out, may change the gap and this spectrum.", "The onsets share the error of HSE06's gap. In our one test on a magnet of a 4d or 5d metal HSE06's gap was about 2 eV wider than the measured one, and in 44 magnetic insulators of 3d metals it missed by 0.7 eV on average.", "The remaining notes are on the crystal's structure and ground state.", "Without a U, the gap in r²SCAN+rVV10 of a compound with moments on an open d shell can be several times too narrow.", "r²SCAN+rVV10 can choose the wrong magnetic order, or give one to a crystal that really has none."], "values": {"refractive_index_at_long_wavelengths": 1.74, "electronic_permittivity": 3.03, "refractive_index_at_589_nm": 1.78, "refractive_index_at_589_nm_by_polarisation": {"along b": 1.67, "at 31° from c": 1.79, "at 41° from a": 1.87}, "birefringence_at_long_wavelengths": 0.166, "birefringence_at_589_nm": 0.196, "abbe_number": 26, "onset_of_direct_absorption_at_1_per_μm_eV": 3.67, "onset_above_band_gap_eV": 0.31, "onset_of_direct_absorption_at_10_per_μm_eV": 4.0, "direct_absorption_at_589_nm_per_μm": 0, "efficiency_of_an_ideal_solar_cell_0.5_μm_thick_by_direct_absorption_percent": 0.7}, "structure": {"cell": {"a": 5.541, "b": 7.826, "c": 5.091, "beta": 100.27}, "sites": [["Hg", "2a", 0, 0, 0], ["Tc", "2d", 0, 0.5, 0.5], ["F", "4i", 0.2153, 0, 0.6702], ["F", "8j", 0.1683, 0.3369, 0.7564]], "relaxed_in": "r²SCAN+rVV10", "starting_structure": "a calculated one from the Alexandria database"}, "ground_state": {"method": "r²SCAN+rVV10", "program": "dft", "energy_above_hull_meV_per_atom": 0, "magnetic_order": "antiferromagnetic"}, "notes_on_the_results": {"notes": ["Every transition is moved up by 1.59 eV, which makes the least direct gap 3.41 eV, as in HSE06. The band gap in HSE06 is 3.35 eV, and without phonons nothing is absorbed between the two.", "The transition across r²SCAN+rVV10's least direct gap is forbidden or nearly so: its Kane energy 2|p|²/m is under 0.01 eV. No transition at that point up to 3.0 eV higher has a mean Kane energy of 1 eV.", "Some polarisation reaches 1 per μm at 3.65 eV, and at 3.74 eV all of them do, a spread of 0.10 eV. The first polarisation lies at 49° from c and the last along b, 90° apart.", "Up to 10 eV, the mean ε₂, smoothed by 0.1 eV, has peaks of 1.6 at 4.1 eV and 3.3 at 7.7 eV."]}, "run_times": {"this_property": ["HSE06 single point with band energies (16 atoms, 45 k-points, bands at 6 k-points, spin-polarised): 31 s on 16 vCPUs (AMD EPYC).", "r²SCAN+rVV10 single point with independent-particle optics (16 atoms, 180 k-points, 135 bands, k·p interpolation between the k-points, spin-polarised): 42 s on 16 vCPUs (AMD EPYC).", "r²SCAN+rVV10 single point with independent-particle optics (16 atoms, 180 k-points, 1 k-point for the optics, 33 empty bands, spin-polarised): 22 s on 16 vCPUs (AMD EPYC).", "Together these used 25 vCPU-minutes."]}}